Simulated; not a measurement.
{"formula": "Cs2Sn2SeS2", "space_group": "C2/m", "property": "Bader charges", "method": {"name": "r²SCAN+rVV10, with Bader's analysis of the density", "program": "our DFT code", "known_error": "In our tests on over 100 crystals, our DFT code's and VASP's mean charges of an element differed by 0.01 e in the median, and by about 0.3 e at most, in perchlorates, where our DFT code's match a calculation with all the electrons."}, "notes": ["A Bader charge is not an oxidation state: in a salt it's usually smaller, and in an alloy it also counts how the atoms share the space.", "Our own script averages the atoms' charges, and gives any maximum of the density on a bond between two like atoms of a non-metal or metalloid to those atoms.", "The values leave out spin–orbit coupling."], "caution": "The crystal's structure or ground state is in some doubt; see the notes after the results.", "values": {"mean_charges_e": {"Cs": 0.79, "Sn": 0.85, "Se": -1.03, "S": -1.12}, "mean_basin_volumes_Å3": {"Cs": 36.6, "Sn": 26.1, "Se": 36.5, "S": 34.6}}, "structure": {"cell": {"a": 13.615, "b": 3.99, "c": 10.055, "beta": 122.24}, "sites": [["Cs", "4i", 0.4452, 0, 0.6655], ["Sn", "4i", 0.2284, 0, 0.1198], ["Se", "2a", 0, 0, 0], ["S", "4i", 0.1962, 0, 0.6797]], "relaxed_in": "r²SCAN+rVV10", "starting_structure": "a calculated one from the Alexandria database"}, "ground_state": {"method": "r²SCAN+rVV10", "program": "our DFT code", "energy_above_hull_meV_per_atom": 59, "magnetic_order": "none"}, "notes_on_the_results": {"notes": ["The remaining notes are on the crystal's structure and ground state.", "At its size, the gap in r²SCAN+rVV10 is typically 20 to 40% too narrow, by our tests, and can be under half the real one."]}, "run_times": {"this_property": ["Our DFT code, r²SCAN+rVV10 single point with Bader charges (7 atoms, 180 k-points): 34 s on 4 vCPUs (Intel Xeon)."]}}